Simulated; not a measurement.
{"title": "AsH₃(g) + H* → AsH₂* + H₂(g), at a surface Ge atom next to Ge on H-covered Si(001)-2×1", "sort": "exchange with a surface group", "process": "epitaxy on Si from the vapour, or its doping, pretreatment or contamination", "equation": "AsH₃(g) + H* → AsH₂* + H₂(g)", "surface": "H-covered Si(001)-2×1: rows of dimers, eight to a cell. Each dangling bond bears H. The site is the two atoms of one dimer (Ge and Ge), which each bear H. The step takes place at the first of those two atoms. In the equation, * marks a group on the surface.", "molecules": ["arsine"], "series": [{"series": "exchange with a surface group, as the reaction changes (crystal: Si; face: (001)-2×1; cover of the other sites: H; at a surface Ge atom next to Ge)", "what_changes": "the reaction", "here": "AsH₃(g) + H* → AsH₂* + H₂(g)"}, {"series": "exchange with a surface group, as the site's atoms change (reaction: AsH₃(g) + H* → AsH₂* + H₂(g); crystal: Si; face: (001)-2×1; cover of the other sites: H)", "what_changes": "the site's atoms", "here": "at a surface Ge atom next to Ge"}], "method": {"slab": "The slab has 7 atomic layers, and was built at the bulk's r²SCAN+rVV10 lattice constants. Its lowest two layers are held, as is the underside's ending of H. The top's reconstruction and cover were chosen, and weren't tested against others. For this record DFT relaxed all but the 64 held atoms of the slab's 160 (Ge₂Si₁₁₀H₄₈), in a periodic cell of 15.37 by 15.37 Å at 90° (2.36 nm²) that is 27.5 Å high.", "dft": "Plane-wave PAW DFT in our DFT code, with a cutoff of 510 eV (around which the plane waves fade out), the single k-point (0.25, 0.25), Gaussian smearing of 0.02 eV and a dipole correction. Each gas is one molecule in a box, at the same cutoff. Structures were converged on r²SCAN+rVV10's own forces, to 0.03 eV/Å unless a doubt says otherwise, by our optimiser, in which a learned potential only chooses the next point. Each energy is then a single point with a search for lower electronic states, magnetic ones included. The values in HSE06-D3(BJ), rev-vdW-DF2, RPBE and ωB97M-V are such single points on r²SCAN+rVV10's structures, and not those methods' own minima or saddles. RPBE has no dispersion term, so can put a state that dispersion binds, as it does a large adsorbed molecule, far too high.", "search": "Paths were searched with the potential PET-MAD (PET-MAD-S 1.6, learned from r²SCAN without spin), with D3(BJ) added. From 1 choice of reacting atoms it relaxed 112 poses with the bonds half made, tried to climb from 21 of them to saddles, and drove the bonds from 10 other starts, and found 24 paths, repeats included. 6 of the lowest paths were then tried in DFT. The record gives one that runs downhill from the gas if there is one, and otherwise the lowest, preferring those without side reactions. Each saddle has a negative curvature in DFT, and was followed down on both sides. A lower path, or another reaction altogether, may exist. Any barrier between the gas and the path's start wasn't searched for in DFT.", "clusters": "A value “on a cluster” is the slab's in ωB97M-V, plus the named method's less ωB97M-V's on H13AsGe2Si2, which is cut from each structure around the reacting atoms, with H on its 8 cut bonds. A gas is its own cluster. Those runs are our DFT code's, all-electron and scalar-relativistic, with the functionals in x2c-TZVPPall with added diffuse functions, and with no counterpoise correction. CCSD(T) is on restricted Hartree–Fock orbitals, with a frozen core and frozen natural orbitals, in x2c-TZVPPall, and MP2 adds the step to x2c-QZVPPall with diffuse functions, without extrapolating. Whatever the cluster leaves out, such as most of a molecule's binding by dispersion, stays the hybrid's. As a test of the cut, the change from r²SCAN+rVV10 to ωB97M-V in the barrier differs by 0.08 eV between cluster and slab, or 4% of that value.", "zero_point_terms": "They are harmonic, from the vibrations of 10 atoms at and around the reacting bonds, with all the others held. Each is for r²SCAN+rVV10's own states, and needn't suit a method whose value is between others.", "warnings": "The optimiser's points go through the program's interface for dynamics, which can warn of a trajectory's energy whenever the search jumps to an unrelated structure. A real change of electronic state at a given structure shows against its single point, and is then listed as a doubt."}, "known_errors": ["This sort of step hasn't been checked against measurements. Where 17 of our saddles' energies from the gas were set against experiments, mostly for small molecules on silicon and metals, r²SCAN+rVV10 was off by 0.38 eV on average (70% of their mean size), and too low in 16. On the same structures the error was 0.30 eV (55%) in rev-vdW-DF2, 0.28 eV (51%) in RPBE.", "In 94 random steps of this kind, a second search with two to four times the tries found a path more than 0.1 eV lower, or one with no barrier, in 6, where barriers averaged 1.0 eV. Six slower ones hadn't ended, and neither search can find a mechanism that wasn't among its routes.", "On our structures, mostly of non-metals, VASP's single points repeated 133 of r²SCAN+rVV10's barriers to 0.008 eV on average (1% of their mean size), and 159 reaction energies to 0.012 eV (1%). A finer k-mesh moved such values by under 0.01 eV on average (under 1%), and by 0.17 eV at most.", "Energies are electronic ones, extrapolated to no smearing, with no zero-point, thermal or entropy terms and no spin–orbit coupling. They hold for this slab and coverage, and the slab's size wasn't varied for this case."], "reacting_bonds": {"site_and_mechanism": "the two bonds swap partners", "bonds_to_form": ["As161–Ge11", "H162–H159"], "bonds_to_break": ["As161–H162", "Ge11–H159"]}, "outcome": "One saddle was found on the path.", "values": [{"quantity": "barrier", "definition": "The energy of the saddle less that of the path's start.", "eV": {"r²SCAN+rVV10": 1.87, "CCSD(T) on a cluster": 2.27, "HSE06-D3(BJ)": 1.96, "rev-vdW-DF2": 1.66, "RPBE": 1.71, "ωB97M-V": 2.36}, "agreement": "The slab's 4 methods with dispersion span 0.70 eV, or 37% of r²SCAN+rVV10's value.", "zero_point_term_to_add_eV": {"r²SCAN+rVV10": -0.06}}, {"quantity": "saddle's energy from the gas", "definition": "The energy of the saddle less that of the reactants apart. It's negative where the saddle lies below the gas's level.", "eV": {"r²SCAN+rVV10": 1.69, "CCSD(T) on a cluster": 2.03, "HSE06-D3(BJ)": 1.66, "rev-vdW-DF2": 1.48, "RPBE": 1.88, "ωB97M-V": 2.12}, "agreement": "The slab's 4 methods with dispersion agree on the sign, and span 0.64 eV, or 38% of r²SCAN+rVV10's value. RPBE, without dispersion, has the same sign as r²SCAN+rVV10.", "zero_point_term_to_add_eV": {"r²SCAN+rVV10": -0.03}}, {"quantity": "reverse barrier", "definition": "The energy of the saddle less that of the path's end.", "eV": {"r²SCAN+rVV10": 2.2, "CCSD(T) on a cluster": 2.58, "HSE06-D3(BJ)": 2.3, "rev-vdW-DF2": 2.03, "RPBE": 1.99, "ωB97M-V": 2.63}, "agreement": "The slab's 4 methods with dispersion span 0.60 eV, or 27% of r²SCAN+rVV10's value.", "zero_point_term_to_add_eV": {"r²SCAN+rVV10": 0.0}}, {"quantity": "largest rise", "definition": "Each method's own largest rise from one state to a later one, between the reactants and the products, among the states that it calculated. In r²SCAN+rVV10 it's from the path's start to the saddle.", "eV": {"r²SCAN+rVV10": 1.87, "CCSD(T) on a cluster": 2.27, "HSE06-D3(BJ)": 1.96, "rev-vdW-DF2": 1.66, "RPBE": 1.88, "ωB97M-V": 2.36}, "agreement": "The slab's 4 methods with dispersion span 0.70 eV, or 37% of r²SCAN+rVV10's value.", "zero_point_term_to_add_eV": {"r²SCAN+rVV10": -0.06}}, {"quantity": "adsorption energy", "definition": "The energy of the path's start less that of the reactants apart. It's negative where the gas binds, before it reacts. Only places near the reacting sites were searched.", "eV": {"r²SCAN+rVV10": -0.18, "CCSD(T) on a cluster": -0.24, "HSE06-D3(BJ)": -0.3, "rev-vdW-DF2": -0.18, "RPBE": 0.17, "ωB97M-V": -0.24}, "agreement": "The slab's 4 methods with dispersion agree on the sign, and span 0.12 eV, or 67% of r²SCAN+rVV10's value. RPBE, without dispersion, has the opposite sign to r²SCAN+rVV10.", "zero_point_term_to_add_eV": {"r²SCAN+rVV10": 0.03}}, {"quantity": "reaction energy", "definition": "The energy of the products apart less that of the reactants apart. It's negative where the step releases energy. The surface after was relaxed from this path's end, and may not be in its lowest form.", "eV": {"r²SCAN+rVV10": -0.5, "CCSD(T) on a cluster": -0.49, "HSE06-D3(BJ)": -0.6, "rev-vdW-DF2": -0.55, "RPBE": -0.29, "ωB97M-V": -0.44}, "agreement": "The slab's 4 methods with dispersion agree on the sign, and span 0.16 eV, or 32% of r²SCAN+rVV10's value. RPBE, without dispersion, has the same sign as r²SCAN+rVV10.", "zero_point_term_to_add_eV": {"r²SCAN+rVV10": -0.09}}, {"quantity": "reaction energy before anything leaves", "definition": "The energy of the path's end less that of the reactants apart.", "eV": {"r²SCAN+rVV10": -0.51, "CCSD(T) on a cluster": -0.54, "HSE06-D3(BJ)": -0.65, "rev-vdW-DF2": -0.55, "RPBE": -0.11, "ωB97M-V": -0.51}, "agreement": "The slab's 4 methods with dispersion agree on the sign, and span 0.14 eV, or 27% of r²SCAN+rVV10's value. RPBE, without dispersion, has the same sign as r²SCAN+rVV10.", "zero_point_term_to_add_eV": {"r²SCAN+rVV10": -0.03}}, {"quantity": "desorption energy of what leaves", "definition": "The energy of the products apart less that of the path's end. It includes the surface's relaxation afterwards, and no barrier to it was searched for.", "eV": {"r²SCAN+rVV10": 0.02, "CCSD(T) on a cluster": 0.06, "HSE06-D3(BJ)": 0.05, "rev-vdW-DF2": 0.01, "RPBE": -0.18, "ωB97M-V": 0.07}, "agreement": "The slab's 4 methods with dispersion agree on the sign, and span 0.06 eV.", "zero_point_term_to_add_eV": {"r²SCAN+rVV10": -0.06}}], "rate_constants": {"about": "log₁₀ of rates in s⁻¹ over one saddle at one site, by harmonic transition-state theory. Each takes its method's energies, and r²SCAN+rVV10's quantum vibrations of the atoms that the zero-point terms cover, with those under 50 cm⁻¹ raised to that. The spread is that of the methods with dispersion. It isn't the whole error, since tunnelling, other paths, anharmonic motion and the other atoms' entropy are left out. None is given where a barrier is too low for the theory, or from a molecule that the method binds by under 3kT. They haven't been checked against measurements, and aren't rates of growth or etching.", "tables": [{"of": "From the gas over the saddle. It's for a free site and an ideal gas at 1 Torr, and holds while adsorbed molecules mostly desorb again. None is given where they would mostly fill the site.", "rates": [{"celsius": 400, "log10_per_second": {"r²SCAN+rVV10": -9.8, "CCSD(T) on a cluster": -12.4, "HSE06-D3(BJ)": -9.6, "rev-vdW-DF2": -8.2, "RPBE": -11.2, "ωB97M-V": -13.0}, "spread_in_decades": 4.8}, {"celsius": 600, "log10_per_second": {"r²SCAN+rVV10": -6.7, "CCSD(T) on a cluster": -8.7, "HSE06-D3(BJ)": -6.6, "rev-vdW-DF2": -5.5, "RPBE": -7.8, "ωB97M-V": -9.2}, "spread_in_decades": 3.7}, {"celsius": 800, "log10_per_second": {"r²SCAN+rVV10": -4.8, "CCSD(T) on a cluster": -6.4, "HSE06-D3(BJ)": -4.7, "rev-vdW-DF2": -3.8, "RPBE": -5.7, "ωB97M-V": -6.8}, "spread_in_decades": 3.0}, {"celsius": 1000, "log10_per_second": {"r²SCAN+rVV10": -3.4, "CCSD(T) on a cluster": -4.8, "HSE06-D3(BJ)": -3.3, "rev-vdW-DF2": -2.6, "RPBE": -4.2, "ωB97M-V": -5.1}, "spread_in_decades": 2.5}]}, {"of": "From the path's start over the saddle. The molecule can desorb instead, so this doesn't rank gases by how readily they react.", "rates": [{"celsius": 400, "log10_per_second": {"r²SCAN+rVV10": null, "CCSD(T) on a cluster": -4.5, "HSE06-D3(BJ)": -2.1, "rev-vdW-DF2": null, "RPBE": null, "ωB97M-V": -5.1}}, {"celsius": 600, "log10_per_second": {"r²SCAN+rVV10": null, "CCSD(T) on a cluster": null, "HSE06-D3(BJ)": 1.2, "rev-vdW-DF2": null, "RPBE": null, "ωB97M-V": null}}]}]}, "states": {"about": "All of these are r²SCAN+rVV10's, unless a key names another method. An atom's number is its place in the cell, and a bonded neighbour is any atom within about 1.3 times the sum of the covalent radii, which at a saddle can be a mere contact. Energies count from the surface before the step, with any arriving gas far away. An imaginary wavenumber is from DFT's curvature along a direction that the optimiser's model gave, so its size is a lower limit. Stiff vibrations are the harmonic ones above 1300 cm⁻¹, of the atoms around the reacting bonds alone. Bader's charges are left out where their basins were doubtful, and on a slab with covalent bonds between like atoms, where their signs can mislead. Löwdin's are on another scale, and are too positive by the electrons that their orbitals miss, as their mean shows. A slab's gap and edges are those of the whole thin slab at its k-points, surface states and underside included, so they aren't the material's own. Those points omit Γ, so they can overstate even the slab's gap, and serve only to compare states. Where a molecule has no bound empty level, its LUMO is a state of its box. The dipole is the whole cell's, and is positive where its positive end is on top.", "in_order": [{"state": "the surface before the step", "is": "a minimum", "lengths_Å": {"Ge11–H159": 1.54}, "stiff_vibrations_per_cm": [2061, 2067], "bonded_neighbours_Å": {"Ge11": "H159 1.54, Si23 2.39, Si27 2.39, Ge12 2.49", "H159": "Ge11 1.54"}, "loewdin_charges_e": {"Ge11": 0.05, "H159": -0.01, "mean of all atoms": 0.04}, "gap_eV": {"r²SCAN+rVV10": 1.99, "HSE06-D3(BJ)": 2.44}, "band_edges_from_the_vacuum_eV": {"r²SCAN+rVV10": {"highest_filled": -5.37, "lowest_empty": -3.38}, "HSE06-D3(BJ)": {"highest_filled": -5.62, "lowest_empty": -3.17}}, "dipole_e_Å": 0.21}, {"state": "the arriving gas", "is": "a molecule of AsH₃", "lengths_Å": {"As161–H162": 1.52}, "stiff_vibrations_per_cm": [2189, 2204, 2204], "bonded_neighbours_Å": {"As161": "H164 1.52, H163 1.52, H162 1.52", "H162": "As161 1.52"}, "loewdin_charges_e": {"As161": 0.09, "H162": 0.03, "mean of all atoms": 0.04}, "homo_lumo_gap_eV": {"r²SCAN+rVV10": 6.79, "HSE06-D3(BJ)": 6.85}}, {"state": "the path's start", "is": "a minimum", "energy_eV": -0.18, "lengths_Å": {"As161–Ge11": 4.63, "H162–H159": 2.55, "As161–H162": 1.52, "Ge11–H159": 1.53}, "stiff_vibrations_per_cm": [2064, 2074, 2172, 2187, 2198], "bonded_neighbours_Å": {"Ge11": "H159 1.53, Si23 2.39, Si27 2.39, Ge12 2.49", "H159": "Ge11 1.53", "As161": "H162 1.52, H164 1.52, H163 1.52", "H162": "As161 1.52"}, "loewdin_charges_e": {"Ge11": 0.05, "H159": -0.02, "As161": 0.1, "H162": 0.02, "mean of all atoms": 0.04}, "gap_eV": {"r²SCAN+rVV10": 1.99, "HSE06-D3(BJ)": 2.44}, "dipole_e_Å": 0.22}, {"state": "the saddle", "is": "a saddle", "energy_eV": 1.69, "lengths_Å": {"As161–Ge11": 3.04, "H162–H159": 0.89, "As161–H162": 1.9, "Ge11–H159": 1.94}, "angles_deg": {"H162–As161–Ge11": 60, "H159–Ge11–As161": 51, "As161–H162–H159": 110, "Ge11–H159–H162": 138}, "imaginary_wavenumber_per_cm": 711, "stiff_vibrations_per_cm": [2021, 2066, 2182, 2192], "bonded_neighbours_Å": {"Ge11": "H159 1.94, Si27 2.40, Si23 2.41, Ge12 2.49, As161 3.04", "H159": "H162 0.89, Ge11 1.94", "As161": "H163 1.52, H164 1.55, H162 1.90, Ge11 3.04", "H162": "H159 0.89, As161 1.90"}, "loewdin_charges_e": {"Ge11": 0.03, "H159": -0.01, "As161": 0.04, "H162": 0.07, "mean of all atoms": 0.04}, "gap_eV": {"r²SCAN+rVV10": 1.81, "HSE06-D3(BJ)": 2.27}, "dipole_e_Å": 0.15}, {"state": "the path's end", "is": "a minimum", "energy_eV": -0.51, "lengths_Å": {"As161–Ge11": 2.44, "H162–H159": 0.74, "As161–H162": 3.08, "Ge11–H159": 3.58}, "stiff_vibrations_per_cm": [2056, 2155, 2167, 4383], "bonded_neighbours_Å": {"Ge11": "Si27 2.39, Si23 2.40, As161 2.44, Ge12 2.49", "H159": "H162 0.74", "As161": "H163 1.52, H164 1.52, Ge11 2.44", "H162": "H159 0.74"}, "loewdin_charges_e": {"Ge11": 0.03, "H159": 0.0, "As161": 0.05, "H162": 0.05, "mean of all atoms": 0.04}, "gap_eV": {"r²SCAN+rVV10": 1.99, "HSE06-D3(BJ)": 2.44}, "dipole_e_Å": 0.21}, {"state": "the surface after the step", "is": "a minimum", "lengths_Å": {"As161–Ge11": 2.44}, "stiff_vibrations_per_cm": [2056, 2157, 2171], "bonded_neighbours_Å": {"Ge11": "Si27 2.40, Si23 2.40, As161 2.44, Ge12 2.49", "As161": "H164 1.52, H163 1.52, Ge11 2.44"}, "loewdin_charges_e": {"Ge11": 0.03, "As161": 0.04, "mean of all atoms": 0.04}, "gap_eV": {"r²SCAN+rVV10": 1.99, "HSE06-D3(BJ)": 2.44}, "band_edges_from_the_vacuum_eV": {"r²SCAN+rVV10": {"highest_filled": -5.38, "lowest_empty": -3.39}, "HSE06-D3(BJ)": {"highest_filled": -5.63, "lowest_empty": -3.19}}, "dipole_e_Å": 0.2}, {"state": "the leaving gas", "is": "a molecule of H₂", "lengths_Å": {"H162–H159": 0.74}, "stiff_vibrations_per_cm": [4431], "bonded_neighbours_Å": {"H159": "H162 0.74", "H162": "H159 0.74"}, "loewdin_charges_e": {"H159": 0.04, "H162": 0.04, "mean of all atoms": 0.04}, "homo_lumo_gap_eV": {"r²SCAN+rVV10": 10.91, "HSE06-D3(BJ)": 11.48}}]}, "structures": {"about": "Positions in Å of the reacting groups and the atoms that hold them, with the vacuum along +z. The slab is periodic in its plane, so two bonded atoms may be printed a cell apart. The minima and saddles are r²SCAN+rVV10's.", "the path's start": "Ge11 8.37 7.68 15.03; Ge12 10.86 7.69 15.03; Si23 7.79 5.74 13.76; Si27 7.79 9.63 13.78; H159 7.82 7.67 16.46; As161 5.83 10.22 17.96; H162 7.08 9.39 18.18; H163 5.72 9.75 16.52; H164 4.94 9.08 18.44", "the saddle": "Ge11 8.38 7.71 15.05; Ge12 10.88 7.68 15.03; Si23 7.79 5.75 13.77; Si27 7.78 9.64 13.75; H159 7.78 6.90 16.70; As161 7.81 9.01 17.73; H162 7.67 7.13 17.55; H163 6.42 8.88 17.13; H164 7.34 10.19 18.63", "the path's end": "Ge11 8.37 7.71 15.05; Ge12 10.86 7.69 15.02; Si23 7.79 5.74 13.79; Si27 7.80 9.64 13.75; H159 5.80 5.50 16.22; As161 7.66 7.80 17.38; H162 5.56 5.59 16.92; H163 6.29 8.33 17.01; H164 8.22 9.21 17.50"}, "run_times": ["relaxations with the learned potential PET-MAD and D3(BJ) (160 atoms): 35 s on 8 vCPUs (AMD EPYC).", "search for the step's paths with the learned potential PET-MAD and D3(BJ) (164 atoms): 5,209 s on 16 vCPUs (AMD EPYC).", "r²SCAN+rVV10 relaxation in our DFT code, with the learned potential PET-MAD choosing the steps, 5 runs (160 to 164 atoms): 54 to 193 s each on 16 vCPUs (AMD EPYC).", "r²SCAN+rVV10 single point in our DFT code, with a search for lower electronic states, 8 runs (160 to 164 atoms): 128 to 391 s each on 16 vCPUs (AMD EPYC, Intel Xeon).", "r²SCAN+rVV10 relaxation of a molecule in our DFT code, with the learned potential PET-MAD choosing the steps, 2 runs (2 to 4 atoms): 14 to 20 s each on 8 vCPUs (AMD EPYC, Intel Xeon).", "r²SCAN+rVV10 single point of a molecule in our DFT code, with a search for lower electronic states, 2 runs (2 to 4 atoms): 15 to 29 s each on 8 vCPUs (AMD EPYC, Intel Xeon).", "r²SCAN+rVV10 search for saddles and their ends in our DFT code, with the learned potential PET-MAD choosing the steps (164 atoms): 3,772 s on 16 vCPUs (AMD EPYC).", "rev-vdW-DF2 single point of a molecule in our DFT code, with a search for lower electronic states, 2 runs (2 to 4 atoms): 11 to 18 s each on 8 vCPUs (AMD EPYC, Intel Xeon).", "RPBE single point of a molecule in our DFT code, with a search for lower electronic states, 2 runs (2 to 4 atoms): 7 to 18 s each on 8 vCPUs (AMD EPYC, Intel Xeon).", "HSE06-D3(BJ) single point of a molecule in our DFT code, with a search for lower electronic states, 2 runs (2 to 4 atoms): 12 to 15 s each on 8 vCPUs (AMD EPYC, Intel Xeon).", "ωB97M-V single point of a molecule in our DFT code, with a search for lower electronic states, 2 runs (2 to 4 atoms): 36 to 51 s each on 8 vCPUs (AMD EPYC, Intel Xeon).", "rev-vdW-DF2 single point in our DFT code, with a search for lower electronic states (160 atoms): 64 s on 16 vCPUs (AMD EPYC).", "RPBE single point in our DFT code, with a search for lower electronic states (160 atoms): 91 s on 16 vCPUs (Intel Xeon).", "HSE06-D3(BJ) single point in our DFT code, with a search for lower electronic states (160 atoms): 25 s on one H200.", "ωB97M-V single point in our DFT code, with a search for lower electronic states (160 atoms): 73 s on one H200.", "rev-vdW-DF2 single points on 4 structures in our DFT code, with a search for lower electronic states (164 atoms): 416 s on 16 vCPUs (AMD EPYC).", "RPBE single points on 4 structures in our DFT code, with a search for lower electronic states (164 atoms): 363 s on 16 vCPUs (AMD EPYC).", "HSE06-D3(BJ) single points on 4 structures in our DFT code, with a search for lower electronic states (164 atoms): 97 s on one H200.", "ωB97M-V single points on 4 structures in our DFT code, with a search for lower electronic states (164 atoms): 299 s on one H200.", "r²SCAN+rVV10 force constants by finite differences in our DFT code, 5 runs (160 to 164 atoms): 383 to 1,206 s each on 16 vCPUs (AMD EPYC).", "r²SCAN+rVV10 force constants by finite differences in our DFT code, 2 runs (2 to 4 atoms): 38 to 59 s each on 8 vCPUs (AMD EPYC, Intel Xeon).", "single points of a molecule or a capped cluster in HSE06-D3(BJ), ωB97M-V, r²SCAN+rVV10, in a triple-zeta basis, in our DFT code, 7 runs (2 to 18 atoms): 3 to 26 s each on 8 vCPUs (AMD EPYC, Intel Xeon).", "CCSD(T) of a molecule or a capped cluster in a triple-zeta basis, with MP2 in a quadruple-zeta one, in our DFT code, 5 runs (14 to 18 atoms): 52 to 92 s each on 16 vCPUs (AMD EPYC, Intel Xeon).", "CCSD(T) of a molecule or a capped cluster in a triple-zeta basis, with MP2 in a quadruple-zeta one, in our DFT code, 2 runs (2 to 4 atoms): 5 to 6 s each on 8 vCPUs (AMD EPYC, Intel Xeon)."]}